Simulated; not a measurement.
{"material": "amorphous SiO₂/largely crystalline HfO₂ with an oxide layer of 50% Lu and 50% Mo", "family": "dipole layers between amorphous silica and largely crystalline hafnia", "design": {"dopant": "Lu", "codopant": "Mo", "share": 50}, "added_cations_1e14_per_cm2": {"Lu": 3.63, "Mo": 3.63}, "method": "Learned potentials made this structure. NEP89 quenched the two films, and PET-MAD relaxed them, and then, with every mass set to 25 u, melted the middle of the stack at 5000 K, held it at 3200 K for 4.5 ps, cooled it to 1400 K in 9 ps and then to 100 K, and relaxed it. r²SCAN at 500 eV (PAW, Γ point, dipole correction) then relaxed it for up to 12 steps, towards 0.12 eV/Å. Atoms tagged 0 stayed where the potentials put them, and those tagged 2 moved as one body. The undoped stacks' and crystalline oxides' values were calculated beforehand in the DFT code, with the same PAW files. A threshold shift is the vacuum step of a blank, which is the same stack with a layer of HfO₂, less this stack's.", "check_against_measurements": "This method missed its check: for six elements, differences between mean shifts were 0.32 V off, where 0.25 was allowed and predicting no change gives 0.44. That supports a large change's direction, and not its size. The other quantities are unchecked. No measured shift was compared for Lu. No measured shift was compared for Mo.", "limits": "There is no silicon channel, gate metal or fixed charge, and the layer was put at the interface by hand. The potentials have no explicit long-range electrostatics. PET-MAD's energies favour large dipoles more than r²SCAN's do, so it probably exaggerates differences between layers. The slab's free faces can set its gap. The melt's height is fixed by an assumed volume for each oxide, which the added thickness mostly repeats.", "note": "This is one small glass. Its step scatters from glass to glass by 0.6 to 1.2 V, depending on the layer, so only the mean of many is a prediction. A state's shares are as the DFT code divides it among the atoms, and another division would give other shares.", "zero_of_the_shifts": "The blank only adds HfO₂ to HfO₂, which should shift nothing, yet its vacuum step lies 0.26 ± 0.05 V from that of the stack with no layer, for an unknown cause. So the zero of these shifts is unsure by about that much, and those from the blank were mostly more negative than the measured ones. This layer's mean shift is negative from the blank and positive from the stack with no layer, so the calculation doesn't show which way it moves a threshold.", "threshold_shift_of_all_cells_V": {"mean": -0.122, "standard_error": 0.081, "cells": 127, "mean_from_the_stack_with_no_layer": 0.147}, "r2SCAN": {"vacuum_step_hafnia_less_silica_eV": -1.729, "slab_gap_eV": 1.769, "highest_filled_state_shares": {"O": 0.92, "Si": 0.03, "Hf": 0.01, "Mo": 0.0, "Lu": 0.04}, "lowest_empty_state_shares": {"O": 0.35, "Si": 0.0, "Hf": 0.02, "Mo": 0.61, "Lu": 0.02}, "threshold_shift_V": -0.112, "largest_force_left_eV_per_angstrom": 0.115, "dopants": {"Lu": {"effective_coordination_number": 5.48, "oxygen_bond_angstrom": 2.202, "share_of_its_oxygens_on_Si": 0.26, "share_of_its_oxygens_on_Hf": 0.61}, "Mo": {"effective_coordination_number": 3.93, "oxygen_bond_angstrom": 1.772, "share_of_its_oxygens_on_Si": 0.18, "share_of_its_oxygens_on_Hf": 0.41}}, "Si_O_Si_bridges": 43, "oxygens_on_one_Si": 10, "O_O_bonds": 0}, "structure_from_the_learned_potentials": {"cell_angstrom": [10.5, 10.5, 30.0], "elements": "O Si O Si O O Si Si O Si O Si O O O O Si O O O O Si Si O O O Si O O O O O Si O O O O Si O O O O Si O O Si Si Si O O O Si O O Si O O O O O O Si Si O O O O O Si Si Si Si O Hf O O Hf O O O Hf Hf O O O Hf O Hf O Hf O O Hf O O O O Hf O O O O O Hf Hf O O Hf Hf O O Hf Hf O Hf O O Hf O O O O O O O O Hf O Hf O Hf O O O O O O Hf O O O Hf Hf Hf O O O Mo O O O O O O O O Lu O O O O Mo Mo O Lu O Lu O Lu Mo", "tags": "00111000011111000101011110011001010101110110101111110011011000000000001111222222211212111121222212111111212122222222212111122221112212121111211111111111111111111111111111", "positions_angstrom": [[10.264, 2.8, 5.383], [2.263, 7.018, 6.927], [3.22, 6.761, 11.141], [6.064, 1.331, 11.3], [6.304, 10.332, 10.693], [3.798, 2.827, 8.172], [10.419, 5.594, 7.423], [8.931, 3.667, 5.892], [3.517, 6.931, 5.924], [0.712, 10.393, 12.51], [5.551, 2.406, 10.151], [4.067, 2.976, 9.732], [7.7, 4.344, 11.467], [4.511, 8.398, 9.782], [2.628, 7.058, 8.508], [5.298, 7.05, 7.748], [6.586, 6.3, 8.34], [2.322, 10.416, 15.18], [7.691, 7.498, 8.405], [9.202, 6.594, 10.573], [1.378, 5.684, 6.744], [10.254, 2.416, 13.91], [6.236, 6.184, 17.427], [9.096, 2.61, 9.93], [0.35, 0.306, 10.946], [4.754, 1.205, 6.231], [3.985, 2.627, 6.568], [3.803, 0.195, 10.127], [2.322, 0.275, 12.484], [5.816, 10.239, 8.201], [1.142, 0.468, 6.013], [7.985, 7.955, 14.406], [9.658, 3.0, 8.453], [4.797, 1.211, 12.328], [2.437, 2.69, 6.019], [2.691, 4.586, 12.19], [10.167, 6.987, 8.199], [6.715, 5.63, 11.426], [3.915, 4.572, 9.893], [9.324, 0.403, 19.211], [7.506, 3.908, 5.105], [1.726, 8.626, 10.409], [5.142, 9.868, 9.664], [3.308, 9.922, 7.323], [9.616, 3.082, 12.589], [5.055, 7.336, 6.161], [0.517, 9.598, 9.875], [9.084, 7.486, 9.272], [6.35, 5.82, 9.849], [7.479, 1.795, 11.895], [9.523, 8.984, 9.741], [3.88, 5.325, 11.294], [1.452, 8.335, 6.419], [1.031, 9.946, 8.42], [3.008, 7.775, 9.903], [2.964, 2.382, 10.798], [5.306, 8.948, 5.937], [7.217, 6.856, 12.266], [4.001, 7.939, 21.033], [5.923, 6.235, 5.295], [10.247, 4.506, 8.605], [1.723, 9.815, 6.998], [6.281, 4.722, 5.867], [6.855, 5.044, 7.356], [4.933, 3.802, 5.939], [8.547, 2.899, 7.274], [9.44, 5.187, 6.202], [0.447, 2.175, 7.868], [0.943, 2.064, 6.298], [4.836, 10.209, 6.896], [3.387, 0.97, 11.512], [8.492, 2.972, 11.402], [1.92, 7.856, 16.289], [9.356, 4.313, 16.729], [0.566, 6.453, 24.831], [0.561, 8.895, 24.893], [9.315, 2.507, 24.47], [2.312, 6.502, 22.872], [4.061, 6.452, 24.83], [2.313, 1.254, 22.888], [2.312, 7.748, 24.462], [3.993, 4.117, 19.344], [7.518, 5.407, 21.195], [9.312, 9.227, 23.08], [7.556, 2.396, 16.913], [5.815, 2.507, 24.47], [2.272, 3.051, 19.271], [3.983, 9.442, 19.587], [7.375, 10.452, 17.522], [2.289, 6.839, 20.762], [5.809, 6.506, 22.872], [0.72, 4.685, 17.216], [0.565, 5.089, 23.354], [2.313, 3.972, 23.073], [7.564, 8.895, 24.895], [0.563, 3.651, 24.889], [7.522, 0.087, 21.169], [9.312, 7.75, 24.463], [7.601, 2.631, 20.793], [4.207, 0.126, 21.28], [7.578, 7.907, 20.968], [5.78, 2.858, 18.957], [3.797, 9.68, 17.486], [9.315, 6.827, 20.73], [4.063, 10.341, 23.371], [0.468, 0.177, 21.267], [9.316, 6.502, 22.876], [0.634, 4.29, 19.309], [7.564, 10.343, 23.373], [5.814, 3.977, 23.075], [7.564, 1.209, 24.848], [2.313, 2.504, 24.471], [0.563, 10.341, 23.371], [9.317, 3.973, 23.071], [7.566, 5.089, 23.352], [0.566, 1.208, 24.847], [4.061, 8.893, 24.891], [9.275, 1.538, 20.856], [4.064, 1.207, 24.846], [7.254, 7.551, 17.279], [4.135, 5.4, 21.114], [4.086, 2.674, 20.95], [0.354, 2.739, 20.766], [5.814, 9.231, 23.083], [7.566, 3.652, 24.885], [5.814, 1.258, 22.888], [5.812, 7.749, 24.462], [0.194, 5.845, 13.214], [7.538, 9.384, 19.493], [9.492, 3.102, 18.37], [4.063, 5.088, 23.354], [2.312, 9.227, 23.08], [5.766, 8.385, 19.336], [9.314, 1.254, 22.89], [9.317, 8.37, 19.202], [7.561, 6.454, 24.826], [9.585, 2.718, 15.37], [2.235, 1.708, 20.818], [0.625, 5.393, 21.134], [3.94, 4.224, 17.45], [4.062, 3.65, 24.887], [5.76, 1.591, 20.84], [0.58, 9.48, 19.598], [5.78, 6.866, 20.796], [5.033, 1.386, 16.379], [4.912, 6.568, 16.679], [2.542, 5.645, 14.77], [8.572, 7.829, 16.006], [2.37, 5.612, 19.136], [9.367, 5.517, 19.179], [9.549, 6.337, 15.974], [0.012, 0.873, 13.64], [5.889, 5.726, 19.026], [0.129, 8.943, 12.785], [0.784, 10.29, 17.562], [2.244, 8.287, 19.202], [9.233, 7.384, 12.47], [1.205, 3.214, 14.099], [5.652, 0.398, 19.202], [0.543, 7.945, 21.021], [7.382, 5.014, 17.138], [2.229, 9.552, 16.624], [1.603, 4.895, 13.563], [9.427, 9.332, 16.203], [9.332, 0.897, 17.122], [2.328, 0.268, 19.542], [7.587, 4.251, 19.385], [5.255, 5.173, 12.08], [2.877, 5.907, 16.945], [6.193, 1.469, 17.575]]}, "structure_after_r2SCAN": {"cell_angstrom": [10.5, 10.5, 30.0], "elements": "O Si O Si O O Si Si O Si O Si O O O O Si O O O O Si Si O O O Si O O O O O Si O O O O Si O O O O Si O O Si Si Si O O O Si O O Si O O O O O O Si Si O O O O O Si Si Si Si O Hf O O Hf O O O Hf Hf O O O Hf O Hf O Hf O O Hf O O O O Hf O O O O O Hf Hf O O Hf Hf O O Hf Hf O Hf O O Hf O O O O O O O O Hf O Hf O Hf O O O O O O Hf O O O Hf Hf Hf O O O Mo O O O O O O O O Lu O O O O Mo Mo O Lu O Lu O Lu Mo", "tags": "00111000011111000101011110011001010101110110101111110011011000000000001111222222211212111121222212111111212122222222212111122221112212121111211111111111111111111111111111", "positions_angstrom": [[10.264, 2.8, 5.383], [2.263, 7.018, 6.927], [3.24, 6.762, 11.14], [6.074, 1.359, 11.291], [6.315, 10.36, 10.688], [3.798, 2.827, 8.172], [10.419, 5.594, 7.423], [8.931, 3.667, 5.892], [3.517, 6.931, 5.924], [0.758, 10.359, 12.521], [5.556, 2.428, 10.145], [4.068, 2.99, 9.734], [7.789, 4.418, 11.569], [4.529, 8.401, 9.783], [2.628, 7.058, 8.508], [5.298, 7.05, 7.748], [6.586, 6.3, 8.34], [2.489, 10.12, 15.424], [7.691, 7.498, 8.405], [9.25, 6.567, 10.555], [1.378, 5.684, 6.744], [10.31, 2.355, 13.977], [6.366, 6.018, 17.65], [9.119, 2.654, 9.965], [0.374, 0.285, 10.969], [4.754, 1.205, 6.231], [3.985, 2.627, 6.568], [3.814, 0.198, 10.134], [2.36, 0.264, 12.509], [5.816, 10.239, 8.201], [1.142, 0.468, 6.013], [8.197, 7.616, 14.541], [9.658, 3.0, 8.453], [4.814, 1.232, 12.326], [2.437, 2.69, 6.019], [2.82, 4.607, 12.302], [10.167, 6.987, 8.199], [6.775, 5.686, 11.425], [3.936, 4.581, 9.929], [9.538, 0.414, 19.479], [7.506, 3.908, 5.105], [1.75, 8.627, 10.409], [5.153, 9.876, 9.668], [3.308, 9.922, 7.323], [9.615, 3.025, 12.682], [5.055, 7.336, 6.161], [0.533, 9.587, 9.88], [9.09, 7.483, 9.272], [6.399, 5.785, 9.843], [7.472, 1.849, 11.897], [9.537, 8.975, 9.754], [3.938, 5.348, 11.326], [1.452, 8.335, 6.419], [1.031, 9.946, 8.42], [3.027, 7.772, 9.899], [2.969, 2.382, 10.802], [5.306, 8.948, 5.937], [7.242, 6.981, 12.191], [4.206, 7.97, 21.33], [5.923, 6.235, 5.295], [10.247, 4.506, 8.605], [1.723, 9.815, 6.998], [6.281, 4.722, 5.867], [6.855, 5.044, 7.356], [4.933, 3.802, 5.939], [8.547, 2.899, 7.274], [9.44, 5.187, 6.202], [0.447, 2.175, 7.868], [0.943, 2.064, 6.298], [4.836, 10.209, 6.896], [3.405, 0.976, 11.519], [8.522, 3.008, 11.451], [2.138, 7.656, 16.694], [9.496, 4.085, 16.985], [0.76, 6.521, 25.137], [0.755, 8.963, 25.199], [9.51, 2.575, 24.776], [2.506, 6.57, 23.178], [4.256, 6.52, 25.135], [2.507, 1.323, 23.194], [2.506, 7.816, 24.767], [4.169, 4.117, 19.639], [7.682, 5.462, 21.505], [9.506, 9.295, 23.385], [7.878, 2.235, 17.14], [6.009, 2.575, 24.776], [2.44, 3.065, 19.622], [4.183, 9.448, 19.88], [7.545, 10.328, 17.831], [2.497, 6.839, 21.037], [6.004, 6.574, 23.178], [0.873, 4.502, 17.501], [0.759, 5.157, 23.66], [2.507, 4.041, 23.379], [7.758, 8.963, 25.2], [0.758, 3.719, 25.195], [7.728, 0.133, 21.482], [9.507, 7.819, 24.769], [7.804, 2.669, 21.141], [4.375, 0.177, 21.569], [7.757, 7.952, 21.305], [6.062, 2.822, 19.213], [3.999, 9.624, 17.772], [9.511, 6.884, 21.055], [4.257, 10.409, 23.676], [0.669, 0.217, 21.564], [9.51, 6.571, 23.182], [0.788, 4.287, 19.626], [7.758, 10.411, 23.679], [6.009, 4.045, 23.381], [7.759, 1.277, 25.153], [2.508, 2.572, 24.777], [0.757, 10.409, 23.677], [9.511, 4.041, 23.377], [7.761, 5.157, 23.658], [0.761, 1.276, 25.153], [4.255, 8.961, 25.197], [9.48, 1.572, 21.132], [4.259, 1.275, 25.152], [7.376, 7.368, 17.395], [4.31, 5.442, 21.416], [4.318, 2.701, 21.209], [0.548, 2.771, 21.106], [6.008, 9.299, 23.389], [7.761, 3.72, 25.191], [6.008, 1.327, 23.194], [6.007, 7.817, 24.767], [0.276, 5.803, 13.274], [7.721, 9.399, 19.835], [9.606, 3.146, 18.788], [4.257, 5.157, 23.66], [2.506, 9.296, 23.386], [5.976, 8.368, 19.616], [9.508, 1.322, 23.196], [9.494, 8.388, 19.528], [7.756, 6.522, 25.131], [9.754, 2.626, 15.492], [2.448, 1.705, 21.116], [0.854, 5.429, 21.442], [4.101, 4.03, 17.753], [4.257, 3.718, 25.193], [5.986, 1.612, 21.142], [0.779, 9.486, 19.913], [5.976, 6.876, 21.082], [5.255, 1.397, 16.727], [5.037, 6.341, 16.886], [2.553, 5.521, 14.948], [8.726, 7.573, 16.167], [2.569, 5.606, 19.378], [9.572, 5.571, 19.545], [9.698, 6.082, 16.224], [0.071, 0.814, 13.68], [6.054, 5.695, 19.29], [0.193, 8.9, 12.795], [0.955, 10.124, 17.819], [2.443, 8.303, 19.523], [9.3, 7.325, 12.478], [1.275, 3.144, 14.081], [5.883, 0.383, 19.516], [0.749, 7.979, 21.334], [7.539, 4.85, 17.444], [2.435, 9.372, 16.932], [1.68, 4.846, 13.641], [9.563, 9.099, 16.383], [9.498, 0.593, 17.324], [2.515, 0.289, 19.805], [7.807, 4.278, 19.716], [5.326, 5.235, 12.094], [2.973, 5.637, 17.118], [6.45, 1.442, 17.883]]}, "run_times": ["melt and quench of 2 cells with the learned potential PET-MAD, 64 runs (170 atoms): 2,502 to 6,261 s each on 4 vCPUs (AMD EPYC, Intel Xeon).", "r²SCAN relaxation, 128 runs (170 atoms): 121 to 1,230 s each on 16 vCPUs (AMD EPYC, Intel Xeon).", "HSE06 single point, 4 runs (170 atoms): 420 to 879 s each on 16 vCPUs (AMD EPYC)."]}